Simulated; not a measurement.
{"case": "S in place of Si at the interface of WSi₂(110) on Si(001)", "method": "The results below are calculated by density functional theory, and not measured. Each follows the name of its functional. The learned potential PET-MAD relaxed 270 starting structures. From its lowest, undistorted sites and displacements of the best, r²SCAN in our DFT code (PAW, 500 eV, Gaussian smearing of 0.1 eV) relaxed 32 to 0.02 eV/Å on a shifted 3×2 k-mesh, and gave the listed sites' values on 6×4. The slab has a dipole correction. Its two ends are held, at the distance that PET-MAD's relaxation or else the clean cell gave, unless r²SCAN's stress across it was over 0.3 GPa and so reset that. HSE06, also in our DFT code, ran on the whole cell at r²SCAN's structures. Its value is its difference from r²SCAN on 3×2, added to r²SCAN's. Taking that on 2×1 instead moves the energies and shifts that are given by up to 0.07 eV. For 1 of HSE06's sites our DFT code warned that a state with a gap or unpaired electrons might lie lower, which wasn't pursued. Band edges are the bulk crystal's in the same functional, placed in the cell by the potential at its atoms. For the lower density, only each region's lowest site, and any undistorted rival of a distorted one, were relaxed again by r²SCAN in a wider cell, with spin where they had it and values on 2×3. The meshes leave a change of under about 0.03 eV between the densities unresolved. A site has spin only where a moment is given. Nothing has spin–orbit coupling.", "check_against_measurements": "This method failed its check against measurements: r²SCAN missed 14 segregation and partition energies at silicides and germanides by 0.46 eV (root mean square), against 0.28 eV for guessing zero, though nearly all of those rest on one study each and about half weren't at equilibrium. Its shifts at the lowest site missed 22 measured changes in the effective barrier, mostly at unknown densities of dopant, by 0.26 eV, against 0.29 eV for guessing no change, and had the right sign for only 11 of the 15 that were 0.1 eV or more. No measurement tested the segregation energy from the semiconductor's interior, which site is lowest, the barriers themselves, or any value in HSE06 or at the lower density.", "numerical_checks": "In 24 cases at contacts, r²SCAN single points in VASP came within 0.08 eV of our DFT code's for one segregation energy each and any shift, and a finer k-mesh moved those by up to 0.04 eV. A longer search found no lower site for that energy but for a form of Se in Si that only a dense sheet can take. A slab thinner by a fifth moved four dopants' energies at one contact by up to 0.07 eV from the semiconductor's interior and 0.13 eV from the metal's.", "limits": "This is one ordered interface at 0 K, with one dopant atom in each cell. It has no steps, dislocations, vacancies, clusters or second phases, which can dominate a real sample, and nothing tests whether so much of the dopant would dissolve.", "interface": "Calculated figures here are r²SCAN's, unless another method is named. WSi₂ (C11b, space group I4/mmm, with a = 3.21 and c = 7.80 Å before straining) is laid with its (110) face on Si(001), and its [1 −1 1] direction along the semiconductor's [1 1 0]. The semiconductor has r²SCAN's own lattice, and the contact is strained to fit it, by +2.3% along that direction and −1.9% across it, with a shear strain of 0.3%. This orientation was picked because it fits a small cell, and needn't be the one in which a real film grows. The Si ends in a plane of 6 Si, with 2 bonds between those atoms. The next plane has 1 Si, and the one over it 10 Si and 5 W. At the interface, 1 Si lies off the contact's own sites, and is counted with it. The bonds from the semiconductor to the contact, up to 1.2 times the sum of the covalent radii, are 6 Si–W of 2.44 to 2.66 Å and 4 Si–Si of 2.41 to 2.55 Å. The slab has 29 Å of the semiconductor under 16 Å of the contact. The contact's far face is held on the strained crystal's sites, and is bare. Hydrogen closes every bond of the semiconductor's far face. The learned potential PET-MAD searched over where each crystal ends and how the two lie, with single atoms of W and Si added or removed, and r²SCAN relaxed 10 of its lowest structures. The lowest of those was taken. Short anneals with that potential then found no lower arrangement of the same atoms. The search may have missed a lower structure, and kept only abrupt ones, so any mixing or further reaction of the two crystals is left out. The structure wasn't compared with a measured one.", "definitions": "The segregation energy is that of the cell with S on the lowest site found at the interface, less that with it on the lowest found in one side's interior, both in place of Si. It is negative where the dopant prefers the interface, which reaches from about 3.6 Å under the boundary to 3.3 Å over it. The boundary is the height at which Si, below, meets WSi₂. The energies in sites count from that lowest site at the interface. Every cell is neutral and has one dopant, so in an interior too the dopants form a sheet. Its carriers can pass to the other side, 1 to 2 nm away, so that reference isn't a bulk crystal's at a set Fermi level. The shift is the doped cell's barrier for electrons less the clean cell's, from the electrostatic potential at the deep atoms of each side, so that it includes any band bending in the first 1 to 2 nm. The barrier for holes changes by as much the other way. A barrier lies between the Fermi level and a band edge of bulk Si, and is negative where the Fermi level is in that band. S was also tried in place of W or as an interstitial, with DFT only where the potential put that near the lowest. Sites that replace different atoms are compared at the chemical potentials that the crystals Si and WSi₂ set.", "warnings": ["Some of these results are doubtful; see the notes after them."], "dopant_density_in_1e14_per_cm2": 1.12, "segregation_energy_eV": {"from the interior of Si": {"r2SCAN": -2.28, "HSE06": -2.42}, "from the interior of WSi₂": {"r2SCAN": -2.62, "HSE06": -2.68}}, "electron_barrier_shift_eV": {"r2SCAN": 0.12, "HSE06": 0.18}, "lowest_site_at_the_interface": {"relaxed_in": "r2SCAN", "place": "the first atomic layer of WSi₂", "sort": "in place of Si", "height_over_the_boundary_A": 0.2, "neighbours": "2 Si at 2.22 to 2.29 Å and 1 W at 2.51 Å", "replaces_atom": 189, "moved_off_that_site_A": 0.6}, "partition_energy_eV": {"inside WSi₂ less inside Si": {"r2SCAN": 0.34, "HSE06": 0.26}}, "barriers_eV": {"r2SCAN": {"clean": {"for electrons": 0.59, "for holes": 0.19}, "doped": {"for electrons": 0.71, "for holes": 0.07}}, "HSE06": {"clean": {"for electrons": 0.83, "for holes": 0.32}, "doped": {"for electrons": 1.01, "for holes": 0.14}}}, "at_a_lower_density_in_r2SCAN": {"dopant_density_in_1e14_per_cm2": 0.56, "segregation_energy_eV": {"from the interior of Si": -2.31, "from the interior of WSi₂": -2.53}, "electron_barrier_shift_eV": 0.05, "neighbours_at_the_interface": "2 Si at 2.22 to 2.28 Å and 1 W at 2.52 Å"}, "sites": [{"relaxed_in": "r2SCAN", "place": "the interior of Si", "sort": "in place of Si", "height_over_the_boundary_A": -15.2, "neighbours": "4 Si at 2.36 to 2.60 Å", "replaces_atom": 63, "counts_as_the_interface": false, "energy_eV": {"r2SCAN": 2.28, "HSE06": 2.42}, "raises_the_upper_ends_levels_against_the_lowers_by_eV": {"r2SCAN": 0.71}}, {"relaxed_in": "r2SCAN", "place": "the seventh atomic layer of Si", "sort": "in place of Si", "height_over_the_boundary_A": -8.3, "neighbours": "4 Si at 2.33 to 2.66 Å", "replaces_atom": 100, "counts_as_the_interface": false, "energy_eV": {"r2SCAN": 2.06}, "raises_the_upper_ends_levels_against_the_lowers_by_eV": {"r2SCAN": 0.54}}, {"relaxed_in": "r2SCAN", "place": "the third atomic layer of Si", "sort": "in place of Si", "height_over_the_boundary_A": -3.1, "neighbours": "3 Si at 2.30 to 2.35 Å", "replaces_atom": 141, "largest_move_of_another_atom_A": 0.8, "counts_as_the_interface": true, "energy_eV": {"r2SCAN": 0.66, "HSE06": 0.68}, "electron_barrier_shift_eV": {"r2SCAN": -0.39, "HSE06": -0.45}}, {"relaxed_in": "r2SCAN", "place": "the second atomic layer of Si", "sort": "in place of Si", "height_over_the_boundary_A": -1.6, "neighbours": "3 Si at 2.27 to 2.45 Å", "replaces_atom": 113, "largest_move_of_another_atom_A": 1.1, "counts_as_the_interface": true, "energy_eV": {"r2SCAN": 0.51}, "electron_barrier_shift_eV": {"r2SCAN": -0.27}}, {"relaxed_in": "r2SCAN", "place": "the first atomic layer of Si", "sort": "in place of Si", "height_over_the_boundary_A": -0.4, "neighbours": "2 Si at 2.26 to 2.29 Å and 1 W at 2.72 Å", "replaces_atom": 125, "largest_move_of_another_atom_A": 1.7, "counts_as_the_interface": true, "energy_eV": {"r2SCAN": 0.3}, "electron_barrier_shift_eV": {"r2SCAN": -0.07}}, {"relaxed_in": "r2SCAN", "place": "the first atomic layer of Si", "sort": "in place of Si", "height_over_the_boundary_A": -0.3, "neighbours": "2 Si at 2.27 to 2.28 Å and 1 W at 2.67 Å", "replaces_atom": 190, "counts_as_the_interface": true, "energy_eV": {"r2SCAN": 0.13, "HSE06": 0.21}, "electron_barrier_shift_eV": {"r2SCAN": -0.09, "HSE06": -0.11}}, {"relaxed_in": "r2SCAN", "place": "the first atomic layer of WSi₂", "sort": "in place of Si", "height_over_the_boundary_A": 0.2, "neighbours": "2 Si at 2.22 to 2.29 Å and 1 W at 2.51 Å", "replaces_atom": 189, "moved_off_that_site_A": 0.6, "counts_as_the_interface": true, "energy_eV": {"r2SCAN": 0.0, "HSE06": 0.0}, "electron_barrier_shift_eV": {"r2SCAN": 0.12, "HSE06": 0.18}}, {"relaxed_in": "r2SCAN", "place": "the interior of WSi₂", "sort": "in place of Si", "height_over_the_boundary_A": 8.9, "neighbours": "5 W at 2.50 to 2.71 Å and 2 Si at 2.65 Å", "replaces_atom": 203, "counts_as_the_interface": false, "energy_eV": {"r2SCAN": 2.62, "HSE06": 2.68}}], "change_in_an_electrons_potential_energy": {"about": "In r²SCAN, with the dopant on that lowest site: the median over the other atoms in slices of 4 Å, against the deep atoms of Si.", "height_over_the_boundary_A": [-29, -26, -22, -18, -14, -10, -6, -2, 2, 6, 10, 15], "eV": [0.0, 0.0, 0.0, 0.0, 0.0, 0.0, 0.0, 0.01, -0.13, -0.11, -0.12, -0.13]}, "structures": {"about": "Cartesian positions in Å, both relaxed in r²SCAN. The doped one has the lowest site at the interface, and began from PET-MAD's relaxed structure. Atoms count from 1.", "cell": [[-7.6993, 0.0, 0.0], [-3.8496, -11.5489, 0.0], [0.0, 0.0, 58.7165]], "boundary_z": 36.51, "held_atoms": [1, 2, 9, 10, 17, 18, 25, 26, 33, 34, 41, 42, 49, 50, 51, 52, 53, 54, 55, 56, 57, 58, 59, 60, 196, 198, 199, 200, 201, 202, 208, 210, 211, 212, 213, 214, 220, 222, 223, 224, 225, 226, 232, 234, 235, 236, 237, 238, 244, 246, 247, 248, 249, 250], "clean": ["Si -3.859 -9.932 7.873", "Si -5.785 -1.885 9.159", "Si -9.632 -11.513 10.518", "Si -3.857 -3.852 11.878", "Si -3.856 -1.927 13.238", "Si -1.930 -5.773 14.601", "Si -1.929 -3.848 15.961", "Si -7.703 -7.699 17.323", "Si -3.859 -6.082 7.873", "Si -9.634 -9.584 9.159", "Si -9.632 -7.663 10.518", "Si -3.857 -0.002 11.878", "Si -7.705 -9.626 13.239", "Si -1.930 -1.924 14.600", "Si -1.929 0.001 15.960", "Si -7.703 -3.848 17.323", "Si -7.709 -9.932 7.874", "Si -1.935 -1.885 9.159", "Si -5.782 -11.513 10.518", "Si -7.707 -3.852 11.878", "Si -7.705 -1.927 13.238", "Si -5.780 -5.773 14.601", "Si -5.778 -3.848 15.961", "Si -3.853 -7.699 17.323", "Si -7.709 -6.082 7.873", "Si -5.784 -9.584 9.159", "Si -5.782 -7.664 10.518", "Si -0.007 -0.002 11.878", "Si -3.856 -9.626 13.239", "Si -5.780 -1.924 14.599", "Si -5.779 0.001 15.960", "Si -3.853 -3.848 17.323", "Si -7.709 -2.233 7.873", "Si -5.784 -5.735 9.158", "Si -5.783 -3.814 10.518", "Si -3.857 -7.701 11.878", "Si -3.856 -5.776 13.239", "Si -9.630 -9.623 14.600", "Si -9.628 -7.698 15.961", "Si -3.853 0.001 17.321", "Si -3.860 -2.232 7.873", "Si -1.935 -5.735 9.158", "Si -1.933 -3.814 10.518", "Si -7.707 -7.701 11.878", "Si -7.705 -5.776 13.239", "Si -5.780 -9.623 14.600", "Si -5.778 -7.698 15.961", "Si -0.004 0.000 17.322", "H -3.859 -11.405 7.671", "H -3.859 -9.365 6.501", "H -3.859 -5.514 6.500", "H -3.860 -7.555 7.669", "H -7.709 -9.366 6.501", "H -7.709 -11.405 7.672", "H -7.709 -7.556 7.669", "H -7.709 -5.515 6.500", "H -7.709 -3.706 7.670", "H -7.709 -1.666 6.500", "H -3.860 -1.665 6.500", "H -3.859 -3.705 7.670", "Si -7.701 -5.773 18.683", "Si -5.776 -9.625 20.045", "Si -5.774 -7.700 21.403", "Si -3.850 -11.547 22.775", "Si -3.846 -9.618 24.134", "Si -5.771 -1.928 25.496", "Si -9.614 -11.547 26.852", "Si -3.850 -3.865 28.211", "Si -7.701 -1.923 18.684", "Si -5.776 -5.773 20.045", "Si -5.775 -3.847 21.405", "Si -3.849 -7.701 22.763", "Si -3.850 -5.778 24.123", "Si -9.616 -9.620 25.493", "Si -9.612 -7.689 26.847", "Si -7.691 -11.539 28.219", "Si -3.852 -5.773 18.683", "Si -9.626 -9.625 20.045", "Si -9.624 -7.700 21.402", "Si -3.848 0.000 22.772", "Si -7.694 -9.620 24.129", "Si -1.924 -1.926 25.498", "Si -5.771 -11.540 26.851", "Si -7.697 -3.874 28.206", "Si -3.852 -1.922 18.684", "Si -1.926 -5.773 20.045", "Si -1.926 -3.848 21.406", "Si -7.699 -7.699 22.763", "Si -7.699 -5.773 24.119", "Si -5.772 -9.613 25.496", "Si -5.778 -7.687 26.862", "Si -3.843 -11.544 28.205", "Si -7.701 -9.625 18.683", "Si -1.927 -1.923 20.046", "Si -1.924 0.001 21.410", "Si -7.699 -3.845 22.766", "Si -7.698 -1.924 24.135", "Si -5.777 -5.778 25.481", "Si -5.772 -3.863 26.847", "Si -3.836 -7.678 28.200", "Si -3.852 -9.625 18.683", "Si -5.776 -1.921 20.046", "Si -9.624 -11.547 21.411", "Si -3.850 -3.849 22.768", "Si -3.847 -1.927 24.133", "Si -1.922 -5.775 25.478", "Si -1.925 -3.862 26.849", "Si -7.703 -7.688 28.235", "Si -3.843 -1.934 29.552", "Si -1.915 -5.759 30.998", "Si -1.865 -3.809 32.357", "Si -7.686 -7.743 33.698", "Si -7.615 -5.819 35.029", "Si -5.830 -9.978 36.377", "Si -7.712 -9.616 29.594", "Si -1.910 -1.951 30.899", "Si -1.946 -0.008 32.196", "Si -7.570 -3.871 33.666", "Si -7.629 -1.985 35.102", "Si -7.695 -1.941 29.536", "Si -5.743 -5.791 30.966", "Si -5.698 -3.829 32.271", "Si -3.848 -7.702 33.745", "Si -3.809 -5.706 35.059", "Si -9.666 -10.299 36.232", "Si -3.846 -9.600 29.543", "Si -5.777 -1.930 30.890", "Si -5.871 -0.021 32.250", "Si -3.818 -3.772 33.709", "Si -3.863 -1.732 34.974", "Si -9.541 -5.638 36.378", "Si -3.825 -5.777 29.597", "Si -9.660 -9.606 30.946", "Si -9.631 -7.699 32.352", "Si -7.743 -11.502 33.479", "Si -7.717 -9.713 34.992", "Si -2.394 -0.835 36.584", "Si -7.690 -5.770 29.617", "Si -5.753 -9.601 30.909", "Si -5.754 -7.723 32.338", "Si -0.096 -0.054 33.645", "Si -3.905 -9.700 35.030", "Si -5.749 -1.143 36.285", "Si -4.733 -11.378 38.535", "W -2.192 -2.159 38.755", "Si -6.703 -10.239 40.854", "Si -3.483 -9.100 38.624", "W -4.146 -0.997 40.884", "Si -8.623 -9.089 43.136", "Si -5.411 -7.937 40.877", "W -9.902 -11.409 43.165", "Si -7.344 -6.800 43.137", "Si -4.757 -2.187 38.504", "W -6.052 -4.476 38.666", "Si -6.702 -0.994 40.865", "Si -7.362 -11.358 38.553", "W -7.973 -3.323 40.913", "Si -4.770 -11.390 43.148", "Si -9.256 -10.248 40.815", "W -2.205 -2.167 43.164", "Si -3.492 -9.110 43.139", "Si -4.733 -6.825 38.533", "W -6.044 -9.110 38.731", "Si -6.699 -5.640 40.864", "Si -3.510 -4.477 38.669", "W -7.990 -7.931 40.917", "Si -8.619 -4.470 43.154", "Si -5.409 -3.320 40.867", "W -9.910 -6.786 43.174", "Si -7.334 -2.177 43.144", "Si -8.592 -4.513 38.668", "W -9.892 -6.735 38.684", "Si -2.860 -3.321 40.901", "Si -7.336 -2.198 38.634", "W -4.142 -5.634 40.918", "Si -4.769 -2.151 43.139", "Si -1.560 -0.989 40.881", "W -6.057 -4.475 43.172", "Si -7.344 -11.418 43.130", "Si -8.620 -9.021 38.434", "W -9.916 -11.390 38.593", "Si -2.854 -7.940 40.876", "Si -7.331 -6.887 38.595", "W -4.119 -10.256 40.919", "Si -4.773 -6.778 43.153", "Si -9.274 -5.647 40.875", "W -6.057 -9.100 43.171", "Si -3.493 -4.490 43.149", "Si -1.346 -3.157 36.653", "Si -5.716 -5.312 36.401", "Si -2.846 -7.933 45.414", "W -4.130 -10.253 45.430", "Si -4.769 -6.777 47.685", "Si -9.265 -5.645 45.417", "W -6.054 -9.098 47.687", "Si -6.692 -5.619 49.948", "Si -3.489 -4.489 47.685", "W -7.977 -7.943 49.948", "Si -8.617 -4.464 52.216", "Si -5.412 -3.338 49.948", "W -9.902 -6.788 52.216", "Si -7.337 -2.183 52.217", "Si -6.697 -10.242 45.411", "W -4.129 -1.014 45.426", "Si -8.618 -9.087 47.683", "Si -5.417 -7.956 45.415", "W -9.903 -11.408 47.685", "Si -2.842 -7.928 49.948", "Si -7.339 -6.800 47.684", "W -4.127 -10.253 49.948", "Si -4.767 -6.774 52.216", "Si -9.262 -5.647 49.948", "W -6.052 -9.098 52.216", "Si -3.488 -4.493 52.217", "Si -2.845 -3.311 45.418", "W -4.131 -5.633 45.433", "Si -4.768 -2.155 47.685", "Si -1.564 -1.023 45.417", "W -6.053 -4.477 47.687", "Si -6.692 -0.999 49.948", "Si -7.339 -11.420 47.685", "W -7.977 -3.323 49.948", "Si -4.767 -11.393 52.216", "Si -9.262 -10.267 49.948", "W -2.203 -2.168 52.216", "Si -3.488 -9.112 52.217", "Si -6.694 -1.000 45.411", "W -7.981 -3.321 45.428", "Si -4.769 -11.395 47.685", "Si -9.264 -10.264 45.411", "W -2.204 -2.167 47.687", "Si -6.692 -10.238 49.948", "Si -3.489 -9.110 47.686", "W -4.127 -1.014 49.948", "Si -8.617 -9.083 52.216", "Si -5.412 -7.957 49.948", "W -9.902 -11.408 52.216", "Si -7.337 -6.802 52.217", "Si -6.695 -5.622 45.413", "W -7.981 -7.943 45.430", "Si -8.618 -4.466 47.685", "Si -5.414 -3.333 45.413", "W -9.903 -6.788 47.688", "Si -2.842 -3.309 49.948", "Si -7.338 -2.179 47.685", "W -4.127 -5.633 49.948", "Si -4.767 -2.154 52.216", "Si -1.563 -1.028 49.948", "W -6.052 -4.478 52.216", "Si -7.337 -11.422 52.217"], "doped": ["Si -3.859 -9.932 7.837", "Si -5.785 -1.885 9.122", "Si -9.645 -11.511 10.482", "Si -3.874 -3.837 11.843", "Si -3.882 -1.909 13.204", "Si -1.960 -5.747 14.567", "Si -1.969 -3.819 15.928", "Si -7.746 -7.661 17.290", "Si -3.859 -6.082 7.837", "Si -9.634 -9.584 9.123", "Si -9.645 -7.660 10.483", "Si -3.874 0.013 11.843", "Si -7.732 -9.608 13.204", "Si -1.960 -1.898 14.566", "Si -1.969 0.031 15.926", "Si -7.746 -3.809 17.291", "Si -7.709 -9.932 7.838", "Si -1.935 -1.885 9.123", "Si -5.795 -11.510 10.483", "Si -7.723 -3.837 11.843", "Si -7.732 -1.909 13.204", "Si -5.810 -5.747 14.567", "Si -5.818 -3.819 15.928", "Si -3.896 -7.661 17.290", "Si -7.709 -6.082 7.836", "Si -5.784 -9.584 9.123", "Si -5.795 -7.660 10.483", "Si -0.024 0.013 11.844", "Si -3.882 -9.608 13.204", "Si -5.810 -1.898 14.566", "Si -5.818 0.031 15.926", "Si -3.896 -3.809 17.291", "Si -7.709 -2.233 7.837", "Si -5.784 -5.735 9.122", "Si -5.795 -3.811 10.482", "Si -3.873 -7.686 11.844", "Si -3.882 -5.759 13.205", "Si -9.659 -9.596 14.566", "Si -9.668 -7.669 15.928", "Si -3.896 0.040 17.288", "Si -3.860 -2.232 7.837", "Si -1.935 -5.735 9.122", "Si -1.946 -3.812 10.482", "Si -7.723 -7.686 11.844", "Si -7.732 -5.759 13.205", "Si -5.810 -9.596 14.566", "Si -5.818 -7.669 15.928", "Si -0.047 0.040 17.288", "H -3.859 -11.405 7.635", "H -3.859 -9.365 6.464", "H -3.859 -5.514 6.464", "H -3.860 -7.555 7.633", "H -7.709 -9.365 6.465", "H -7.709 -11.405 7.635", "H -7.709 -7.555 7.633", "H -7.709 -5.515 6.464", "H -7.709 -3.706 7.634", "H -7.709 -1.666 6.464", "H -3.860 -1.665 6.464", "H -3.859 -3.705 7.634", "Si -7.755 -5.732 18.651", "Si -5.833 -9.575 20.014", "Si -5.842 -7.647 21.373", "Si -3.920 -11.484 22.746", "Si -3.929 -9.553 24.107", "Si -5.856 -1.856 25.465", "Si -9.715 -11.474 26.820", "Si -3.943 -3.783 28.187", "Si -7.755 -1.880 18.651", "Si -5.833 -5.723 20.013", "Si -5.842 -3.792 21.372", "Si -3.920 -7.638 22.734", "Si -3.929 -5.707 24.086", "Si -9.705 -9.541 25.471", "Si -9.714 -7.599 26.821", "Si -7.797 -11.464 28.186", "Si -3.905 -5.732 18.651", "Si -9.682 -9.575 20.014", "Si -9.691 -7.646 21.373", "Si -3.920 0.065 22.745", "Si -7.778 -9.553 24.106", "Si -2.007 -1.854 25.469", "Si -5.867 -11.470 26.825", "Si -7.793 -3.786 28.182", "Si -3.905 -1.880 18.651", "Si -1.983 -5.723 20.013", "Si -1.992 -3.793 21.371", "Si -7.769 -7.638 22.734", "Si -7.778 -5.706 24.087", "Si -5.857 -9.541 25.471", "Si -5.866 -7.600 26.822", "Si -3.942 -11.465 28.183", "Si -7.755 -9.583 18.652", "Si -1.983 -1.870 20.013", "Si -1.992 0.055 21.381", "Si -7.770 -3.782 22.732", "Si -7.779 -1.862 24.104", "Si -5.856 -5.696 25.445", "Si -5.864 -3.785 26.822", "Si -3.943 -7.580 28.182", "Si -3.905 -9.583 18.652", "Si -5.833 -1.870 20.014", "Si -9.691 -11.494 21.381", "Si -3.919 -3.783 22.732", "Si -3.928 -1.862 24.103", "Si -2.007 -5.696 25.444", "Si -2.017 -3.786 26.823", "Si -7.793 -7.580 28.185", "Si -3.952 -1.854 29.533", "Si -2.033 -5.664 30.977", "Si -2.034 -3.718 32.337", "Si -7.810 -7.651 33.677", "Si -7.873 -5.727 35.023", "Si -5.903 -10.027 36.331", "Si -7.811 -9.511 29.514", "Si -2.025 -1.854 30.884", "Si -2.024 0.109 32.156", "Si -7.814 -3.697 33.732", "Si -7.881 -1.662 35.007", "Si -7.801 -1.859 29.524", "Si -5.880 -5.669 30.977", "Si -5.893 -3.718 32.338", "Si -3.997 -7.622 33.683", "Si -4.058 -5.674 35.012", "Si -9.743 -10.205 36.234", "Si -3.950 -9.511 29.510", "Si -5.884 -1.855 30.883", "Si -5.891 0.111 32.157", "Si -3.967 -3.680 33.726", "Si -3.970 -1.652 35.001", "Si -9.859 -5.877 36.399", "Si -3.954 -5.679 29.594", "Si -9.736 -9.486 30.873", "Si -9.750 -7.609 32.320", "Si -7.814 -11.432 33.472", "Si -7.797 -9.631 34.970", "Si -2.095 -0.939 36.300", "Si -7.803 -5.676 29.596", "Si -5.881 -9.505 30.849", "Si -5.897 -7.640 32.287", "Si -0.101 0.139 33.507", "Si -3.990 -9.590 34.994", "Si -5.919 -1.046 36.234", "Si -4.725 -11.392 38.549", "W -2.181 -2.162 38.628", "Si -6.676 -10.258 40.853", "Si -3.466 -9.108 38.616", "W -4.112 -1.030 40.885", "Si -8.602 -9.109 43.140", "Si -5.389 -7.965 40.889", "W -9.883 -11.429 43.162", "Si -7.324 -6.818 43.141", "Si -4.722 -2.195 38.491", "W -5.996 -4.533 38.695", "Si -6.673 -1.023 40.840", "Si -7.300 -11.440 38.604", "W -7.957 -3.350 40.893", "Si -4.752 -11.415 43.136", "Si -9.233 -10.271 40.820", "W -2.185 -2.182 43.158", "Si -3.473 -9.131 43.146", "Si -4.730 -6.836 38.602", "W -6.028 -9.137 38.721", "Si -6.681 -5.666 40.871", "Si -3.491 -4.556 38.688", "W -7.960 -7.959 40.929", "Si -8.596 -4.479 43.145", "Si -5.376 -3.340 40.867", "W -9.886 -6.804 43.186", "Si -7.319 -2.197 43.127", "Si -8.502 -4.609 38.577", "W -9.892 -6.791 38.742", "Si -2.820 -3.333 40.855", "Si -7.274 -2.226 38.596", "W -4.115 -5.659 40.946", "Si -4.750 -2.169 43.134", "Si -1.529 -1.040 40.834", "W -6.037 -4.490 43.175", "Si -7.322 -11.437 43.126", "Si -8.603 -9.056 38.440", "W -9.871 -11.418 38.579", "Si -2.830 -7.972 40.899", "Si -7.309 -6.908 38.581", "W -4.091 -10.281 40.918", "Si -4.753 -6.796 43.161", "Si -9.250 -5.667 40.888", "W -6.037 -9.122 43.176", "Si -3.470 -4.501 43.145", "S -1.598 -3.684 36.721", "Si -5.962 -5.255 36.368", "Si -2.832 -7.945 45.417", "W -4.117 -10.268 45.431", "Si -4.762 -6.783 47.685", "Si -9.249 -5.654 45.416", "W -6.046 -9.105 47.688", "Si -6.692 -5.619 49.948", "Si -3.481 -4.495 47.684", "W -7.977 -7.943 49.948", "Si -8.617 -4.464 52.216", "Si -5.412 -3.338 49.948", "W -9.902 -6.788 52.216", "Si -7.337 -2.183 52.217", "Si -6.683 -10.257 45.411", "W -4.115 -1.027 45.428", "Si -8.611 -9.094 47.682", "Si -5.403 -7.969 45.417", "W -9.896 -11.415 47.686", "Si -2.842 -7.928 49.948", "Si -7.331 -6.806 47.683", "W -4.127 -10.253 49.948", "Si -4.767 -6.774 52.216", "Si -9.262 -5.647 49.948", "W -6.052 -9.098 52.216", "Si -3.488 -4.493 52.217", "Si -2.831 -3.321 45.410", "W -4.116 -5.643 45.435", "Si -4.762 -2.163 47.682", "Si -1.551 -1.037 45.409", "W -6.046 -4.484 47.688", "Si -6.692 -0.999 49.948", "Si -7.332 -11.426 47.682", "W -7.977 -3.323 49.948", "Si -4.767 -11.393 52.216", "Si -9.262 -10.267 49.948", "W -2.203 -2.168 52.216", "Si -3.488 -9.112 52.217", "Si -6.682 -1.015 45.404", "W -7.967 -3.333 45.431", "Si -4.762 -11.404 47.682", "Si -9.251 -10.279 45.409", "W -2.196 -2.174 47.687", "Si -6.692 -10.238 49.948", "Si -3.482 -9.117 47.684", "W -4.127 -1.014 49.948", "Si -8.617 -9.083 52.216", "Si -5.412 -7.957 49.948", "W -9.902 -11.408 52.216", "Si -7.337 -6.802 52.217", "Si -6.681 -5.633 45.412", "W -7.966 -7.957 45.434", "Si -8.611 -4.472 47.683", "Si -5.401 -3.345 45.410", "W -9.896 -6.794 47.688", "Si -2.842 -3.309 49.948", "Si -7.331 -2.185 47.682", "W -4.127 -5.633 49.948", "Si -4.767 -2.154 52.216", "Si -1.563 -1.028 49.948", "W -6.052 -4.478 52.216", "Si -7.337 -11.422 52.217"]}, "notes_on_the_results": {"warnings": ["A form of the main sites' sort that r²SCAN puts up to 0.4 eV lower was set aside, in which an atom beside S bonds to one beside its copy in the next cell. Where such forms were tried in a wider cell of bulk-like Si, they didn't survive.", "In r²SCAN a site about halfway to the interior of Si differs from the like site there by −0.22 eV, so that reference depends on its depth or its neighbours."]}, "run_times": ["r²SCAN relaxation in our DFT code, 38 runs (250 to 251 atoms): 332 to 1,121 s each on 16 vCPUs (AMD EPYC).", "search of the dopant's sites with the learned potential PET-MAD (250 atoms): 1,257 s on 16 vCPUs (AMD EPYC).", "r²SCAN single point in our DFT code, 16 runs (2 to 250 atoms): 3 to 878 s each on 16 vCPUs (AMD EPYC).", "r²SCAN single point in our DFT code, 14 runs (250 to 500 atoms): 201 to 621 s each on 32 vCPUs (AMD EPYC).", "run in our DFT code that needed a larger machine (250 atoms): 395 s on 16 vCPUs (AMD EPYC).", "HSE06 single point in our DFT code, 11 runs (250 atoms): 132 to 545 s each on 32 vCPUs (AMD EPYC).", "HSE06 single point in our DFT code (250 atoms): 229 s on 16 vCPUs (AMD EPYC).", "r²SCAN relaxation in our DFT code, 5 runs (500 atoms): 654 to 957 s each on 32 vCPUs (AMD EPYC).", "r²SCAN band edges of a bulk crystal in our DFT code, 2 runs (2 atoms): 5 s each on 16 vCPUs (AMD EPYC).", "HSE06 band edges of a bulk crystal in our DFT code (2 atoms): 7 s on 16 vCPUs (AMD EPYC)."]}